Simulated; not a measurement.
{"title": "HF replacing OH on (*O)₃Si(OH), with NH₃ as the proton's relay, on amorphous SiO₂ with 4.1 OH per nm², at site 3", "sort": "exchange of an end group", "process": "chemical etching, by neutral molecules or atoms in a vacuum, with no ions, light or solvent", "equation": "(*O)₃Si(OH) + HF(g) + NH₃(g) → (*O)₃SiF + H₂O(g) + NH₃(g)", "notation": "A star marks an atom that is bound to the rest of the solid, a dot a dangling bond, and (g) one molecule or atom in the gas.", "surface": "amorphous SiO₂ with 4.1 OH per nm². The values are those of this slab's site 3 alone, and a glass's other sites can differ widely, even with the same formula.", "molecules": ["HF, hydrogen fluoride", "NH₃, ammonia"], "series": [{"series": "A molecule breaks one of a surface atom's bonds (the etchant: HF; the surface: amorphous SiO₂ with 4.1 OH per nm²; the site: 3; the bond: to OH; the atom's end groups: (OH); the atom's bonds to the solid: 3)", "what_changes": "the proton's relay", "here": "NH₃"}, {"series": "A molecule breaks one of a surface atom's bonds (the etchant: HF; the proton's relay: NH₃; the atom's end groups: (OH); the atom's bonds to the solid: 3; the kind of bond: an end group's)", "what_changes": "the surface and its site", "here": "amorphous SiO₂ with 4.1 OH per nm²; site 3; (*O)₃Si(OH); bond to OH"}], "method": {"slab": "The slab was cut from a glass that the learned potential PET-MAD-S 1.6 quenched from the melt, and that r²SCAN+rVV10 relaxed to zero stress. Its lower part is held, and the cut bonds there are capped with H or OH. That potential chose which silanols to condense, and annealed the top, and r²SCAN+rVV10 then chose among several forms. For this record DFT relaxed all but the 34 held atoms of the slab's 101 (Si₂₉H₁₂O₆₀), in a periodic cell of 12.05 by 12.04 Å at 91° (1.45 nm²) that is 25 Å high.", "dft": "Plane-wave PAW DFT, with a cutoff of 570 eV (around which the plane waves fade out), the Γ point alone, Gaussian smearing of 0.01 eV and a dipole correction. Each gas is one molecule in a box, at the same cutoff. Structures were converged on r²SCAN+rVV10's own forces, to 0.03 eV/Å unless a doubt says otherwise, by our optimiser, in which a learned potential only chooses the next point. Each energy is then a single point with a search for lower electronic states, magnetic ones included. The values in HSE06-D3(BJ), rev-vdW-DF2, RPBE and ωB97M-V are such single points on r²SCAN+rVV10's structures, and not those methods' own minima or saddles. RPBE has no dispersion term, so can put a state that dispersion binds, as it does a large adsorbed molecule, far too high.", "search": "Paths were searched with the potential PET-MAD (PET-MAD-S 1.6, learned from r²SCAN without spin), with D3(BJ) added. From 1 choice of reacting atoms it relaxed 179 poses with the bonds half made, tried to climb from 32 of them to saddles, and drove the bonds from 42 other starts, and found 4 paths, repeats included. 5 of the lowest paths were then tried in DFT. The record gives one that runs downhill from the gas if there is one, and otherwise the lowest, preferring those without side reactions. Each saddle has a negative curvature in DFT, and was followed down on both sides. A lower path, or another reaction altogether, may exist. Any barrier between the gas and the path's start wasn't searched for in DFT. Beside those counts, a second search from 40 new starts, with another learned potential, offered DFT two further paths. Adsorbed forms were then sought again, by 236 relaxations on PET-MAD, this time also keeping those in which a proton passes to a base. DFT relaxed 2 of the new forms.", "clusters": "A value “on a cluster” is the slab's in ωB97M-V, plus the named method's less ωB97M-V's on H8FNO4Si, which is cut from each structure around the reacting atoms, with H on its 3 cut bonds. A gas is its own cluster. Those runs are the DFT code's, all-electron and scalar-relativistic, with the functionals in x2c-TZVPPall with added diffuse functions, and with no counterpoise correction. CCSD(T) is on restricted Hartree–Fock orbitals, with a frozen core and frozen natural orbitals, in x2c-TZVPPall, and MP2 adds the step to x2c-QZVPPall with diffuse functions, without extrapolating. Whatever the cluster leaves out, such as most of a molecule's binding by dispersion, stays the hybrid's. As a test of the cut, the change from r²SCAN+rVV10 to ωB97M-V in the barrier differs by 0.00 eV between cluster and slab, or 0% of that value. The lowest product has a cluster of its own, around its reacting atoms and any other changed bonds, which is cut from the surface before the step too. No test of that cut is given.", "zero_point_terms": "They are harmonic, from the vibrations of 12 atoms at and around the reacting bonds, with all the others held.", "warnings": "The optimiser's points go through the program's interface for dynamics, which can warn of a trajectory's energy whenever the search jumps to an unrelated structure. A real change of electronic state at a given structure shows against its single point, and is then listed as a doubt."}, "known_errors": ["Where 17 saddles from the same search were set against experiments, mostly for small molecules on silicon and metals, r²SCAN+rVV10's energy from the gas was off by 0.38 eV on average (70% of their mean size), and too low in 16. Against seven measured activation energies of eliminations from silanes, halodisilanes and germanes in the gas, r²SCAN+rVV10 with zero-point terms was off by 0.18 eV on average (8%), and missed our mark on the changes between like reactions (0.28 eV off, or about 100% of their mean size). On those molecules ωB97M-V (7%) and CCSD(T) (5%) met our marks. The highest step of one atom's removal didn't predict the measured activation energies of eight whole etches of Si and SiO₂, and missed our mark. Three of those, all by halogens or their atoms, had a stage for which no path to a stable product was found, and the other five were off by 0.8 eV on average (about 80%).", "In a random 44 steps with a whole barrier, a harder search from another seed moved that by a mean 0.04 eV (3%), and lowered no highest saddle by over 0.05 eV, but in two it found only a barrier 0.3 or 0.5 eV (5 or 48%) higher. Of eight with a partial or stray path, it lowered one by 1.05 eV (75% of those barriers' mean). Of 11 with no barrier, it gave a saddle in one. ", "Energies are electronic ones, extrapolated to no smearing, with no zero-point, thermal or entropy terms and no spin–orbit coupling. They hold for this slab and coverage, and the slab's size wasn't varied for this case.", "A lower adsorbed form may still lie nearby. "], "doubts": ["This is one patch of 1.5 nm² of one glass, whose sites differ from each other and from other patches'. It has strained small rings, and hollows about 5 Å deep.", "Some of these results are doubtful; see the notes after them."], "reacting_bonds": {"mechanism_searched": "The reacting Si atom gains F, and the O atom from which it parts gains H. The proton goes by way of NH₃, which takes it and gives up one of its own.", "site_and_mechanism": "by a relay", "bonds_to_form": ["Si79–F102", "N104–H103", "O100–H105"], "bonds_to_break": ["F102–H103", "N104–H105", "Si79–O100"]}, "outcome": "Two saddles were found on the path. The step's largest rise is from the adsorbed complex to the products apart.", "values": [{"quantity": "barrier", "definition": "The energy of saddle 1 less that of the adsorbed complex. It's the path's largest rise from a minimum to a later saddle. The path itself starts 0.52 eV above the latter, and no barrier between those two was calculated. Each method takes its own largest such value, among the sound states that it calculated, so in RPBE it's from the adsorbed complex to saddle 2.", "eV": {"r²SCAN+rVV10": 0.9, "CCSD(T) on a cluster": 0.9, "HSE06-D3(BJ)": 0.99, "rev-vdW-DF2": 0.99, "RPBE": 1.23, "ωB97M-V": 0.87}, "agreement": "The slab's 4 methods with dispersion span 0.12 eV, or 13% of r²SCAN+rVV10's value.", "zero_point_term_to_add_eV": {"r²SCAN+rVV10": -0.01}}, {"quantity": "saddle's energy from the gas", "definition": "The energy of saddle 1 less that of the reactants apart. It's negative where the saddle lies below the gas's level. Each method takes its own largest such value, among the sound states that it calculated, so in RPBE it's from the reactants apart to saddle 2.", "eV": {"r²SCAN+rVV10": -0.94, "CCSD(T) on a cluster": -0.65, "HSE06-D3(BJ)": -0.77, "rev-vdW-DF2": -0.83, "RPBE": 0.04, "ωB97M-V": -0.75}, "agreement": "The slab's 4 methods with dispersion agree on the sign, and span 0.19 eV, or 20% of r²SCAN+rVV10's value. RPBE, without dispersion, has the opposite sign to r²SCAN+rVV10.", "zero_point_term_to_add_eV": {"r²SCAN+rVV10": 0.17}}, {"quantity": "reverse barrier", "definition": "The energy of saddle 1 less that of intermediate 1. It's the largest such rise on the way back from the path's end. Each method takes its own largest such value, among the sound states that it calculated, so in RPBE it's from the path's end to saddle 2.", "eV": {"r²SCAN+rVV10": 0.35, "CCSD(T) on a cluster": 0.38, "HSE06-D3(BJ)": 0.31, "rev-vdW-DF2": 0.31, "RPBE": 0.32, "ωB97M-V": 0.37}, "agreement": "The slab's 4 methods with dispersion span 0.06 eV, or 17% of r²SCAN+rVV10's value.", "zero_point_term_to_add_eV": {"r²SCAN+rVV10": -0.13}}, {"quantity": "largest rise", "definition": "Each method's own largest rise from one state to a later one, between the reactants and the products, among the states that it calculated. In r²SCAN+rVV10 it's from the adsorbed complex to the products apart.", "eV": {"r²SCAN+rVV10": 1.57, "CCSD(T) on a cluster": 1.3, "HSE06-D3(BJ)": 1.54, "rev-vdW-DF2": 1.59, "RPBE": 1.23, "ωB97M-V": 1.38}, "agreement": "The slab's 4 methods with dispersion span 0.21 eV, or 13% of r²SCAN+rVV10's value.", "zero_point_term_to_add_eV": {"r²SCAN+rVV10": -0.16}}, {"quantity": "adsorption energy", "definition": "The energy of the adsorbed complex less that of the reactants apart. It's negative where the gas binds, and includes a proton's move to a base. Only places near the reacting sites were searched.", "eV": {"r²SCAN+rVV10": -1.83, "CCSD(T) on a cluster": -1.55, "HSE06-D3(BJ)": -1.76, "rev-vdW-DF2": -1.82, "RPBE": -1.2, "ωB97M-V": -1.62}, "agreement": "The slab's 4 methods with dispersion agree on the sign, and span 0.21 eV, or 11% of r²SCAN+rVV10's value. RPBE, without dispersion, has the same sign as r²SCAN+rVV10.", "zero_point_term_to_add_eV": {"r²SCAN+rVV10": 0.18}}, {"quantity": "reaction energy", "definition": "The energy of the products apart less that of the reactants apart. It's negative where the step releases energy. The surface after was relaxed from this path's end, and may not be in its lowest form.", "eV": {"r²SCAN+rVV10": -0.27, "CCSD(T) on a cluster": -0.25, "HSE06-D3(BJ)": -0.22, "rev-vdW-DF2": -0.23, "RPBE": -0.32, "ωB97M-V": -0.24}, "agreement": "The slab's 4 methods with dispersion agree on the sign, and span 0.05 eV, or 19% of r²SCAN+rVV10's value. RPBE, without dispersion, has the same sign as r²SCAN+rVV10.", "zero_point_term_to_add_eV": {"r²SCAN+rVV10": 0.02}}, {"quantity": "reaction energy to the lowest product found", "definition": "The same equation's energy, to the lowest product found, which another step's search on this surface had reached, and DFT relaxed again here. No path to that product was calculated. This case's series take this value. Its route or site: by a relay. In it Si79 is bonded to F102, O70, O68 and O80; F102 is bonded to Si79.", "eV": {"r²SCAN+rVV10": -0.34, "CCSD(T) on a cluster": -0.33, "HSE06-D3(BJ)": -0.29, "rev-vdW-DF2": -0.32, "RPBE": -0.45, "ωB97M-V": -0.32}, "agreement": "The slab's 4 methods with dispersion agree on the sign, and span 0.05 eV, or 15% of r²SCAN+rVV10's value. RPBE, without dispersion, has the same sign as r²SCAN+rVV10."}, {"quantity": "reaction energy before anything leaves", "definition": "The energy of the path's end less that of the reactants apart.", "eV": {"r²SCAN+rVV10": -1.21, "CCSD(T) on a cluster": -0.99, "HSE06-D3(BJ)": -1.01, "rev-vdW-DF2": -1.03, "RPBE": -0.28, "ωB97M-V": -1.02}, "agreement": "The slab's 4 methods with dispersion agree on the sign, and span 0.20 eV, or 17% of r²SCAN+rVV10's value. RPBE, without dispersion, has the same sign as r²SCAN+rVV10.", "zero_point_term_to_add_eV": {"r²SCAN+rVV10": 0.21}}, {"quantity": "desorption energy of what leaves", "definition": "The energy of the products apart less that of the path's end. It includes the surface's relaxation afterwards, and no barrier to it was searched for.", "eV": {"r²SCAN+rVV10": 0.94, "CCSD(T) on a cluster": 0.73, "HSE06-D3(BJ)": 0.79, "rev-vdW-DF2": 0.81, "RPBE": -0.04, "ωB97M-V": 0.78}, "agreement": "The slab's 4 methods with dispersion agree on the sign, and span 0.16 eV, or 17% of r²SCAN+rVV10's value. RPBE, without dispersion, has the opposite sign to r²SCAN+rVV10.", "zero_point_term_to_add_eV": {"r²SCAN+rVV10": -0.19}}], "rate_constants": {"about": "log₁₀ of rates in s⁻¹ over one saddle at one site, by harmonic transition-state theory. Each takes its method's energies, and r²SCAN+rVV10's quantum vibrations of the atoms that the zero-point terms cover, with those under 50 cm⁻¹ raised to that. The spread is that of the methods with dispersion. It isn't the whole error, since tunnelling, other paths, anharmonic motion and the other atoms' entropy are left out. None is given where a barrier is too low for the theory, or from a molecule that the method binds by under 3kT. They haven't been checked against measurements, and aren't rates of growth or etching.", "tables": [{"of": "From the adsorbed complex over saddle 1. The products lie above this saddle, so the whole step can be far slower. In RPBE another of the path's rises is larger, so there the step can be slower than this.", "rates": [{"celsius": 25, "log10_per_second": {"r²SCAN+rVV10": -2.6, "CCSD(T) on a cluster": -2.7, "HSE06-D3(BJ)": -4.2, "rev-vdW-DF2": -4.1, "RPBE": -3.8, "ωB97M-V": -2.1}, "spread_in_decades": 2.1}, {"celsius": 250, "log10_per_second": {"r²SCAN+rVV10": 3.9, "CCSD(T) on a cluster": 3.8, "HSE06-D3(BJ)": 3.0, "rev-vdW-DF2": 3.0, "RPBE": 3.2, "ωB97M-V": 4.2}, "spread_in_decades": 1.2}, {"celsius": 600, "log10_per_second": {"r²SCAN+rVV10": 7.4, "CCSD(T) on a cluster": 7.4, "HSE06-D3(BJ)": 6.9, "rev-vdW-DF2": 6.9, "RPBE": 7.0, "ωB97M-V": 7.6}, "spread_in_decades": 0.7}]}, {"of": "Backwards from intermediate 1 over saddle 1. The molecule can desorb instead, so this doesn't rank gases by how readily they react.", "rates": [{"celsius": 25, "log10_per_second": {"r²SCAN+rVV10": 9.4, "CCSD(T) on a cluster": 8.8, "HSE06-D3(BJ)": 10.0, "rev-vdW-DF2": 10.0, "RPBE": null, "ωB97M-V": 9.1}, "spread_in_decades": 1.2}, {"celsius": 250, "log10_per_second": {"r²SCAN+rVV10": 11.2, "CCSD(T) on a cluster": 10.9, "HSE06-D3(BJ)": 11.5, "rev-vdW-DF2": 11.5, "RPBE": null, "ωB97M-V": 11.0}, "spread_in_decades": 0.6}, {"celsius": 600, "log10_per_second": {"r²SCAN+rVV10": 12.2, "CCSD(T) on a cluster": 12.0, "HSE06-D3(BJ)": null, "rev-vdW-DF2": null, "RPBE": null, "ωB97M-V": 12.1}}]}]}, "notes": ["In the adsorbed complex a proton is already shared or has passed to a base, and no other bond has changed. That is the lowest state found before the highest saddle.", "Where two minima follow each other on the path, the saddle between them wasn't located. They can differ in conformation or in bonding."], "states": {"about": "All of these are r²SCAN+rVV10's, unless a key names another method. An atom's number is its place in the cell, and a bonded neighbour is any atom within about 1.3 times the sum of the covalent radii, which at a saddle can be a mere contact. Energies count from the surface before the step, with any arriving gas far away. An imaginary wavenumber is from DFT's curvature along a direction that the optimiser's model gave, so its size is a lower limit. Stiff vibrations are the harmonic ones above 1300 cm⁻¹, of the atoms around the reacting bonds alone. A slab's gap and edges are those of the whole thin slab at its k-points, surface states and underside included, so they aren't the material's own. Where a molecule has no bound empty level, its LUMO is a state of its box. The dipole is the whole cell's, and is positive where its positive end is on top.", "in_order": [{"state": "the surface before the step", "is": "a minimum", "lengths_Å": {"Si79–O100": 1.63}, "stiff_vibrations_per_cm": [3867], "bonded_neighbours_Å": {"Si79": "O70 1.60, O100 1.63, O80 1.64, O68 1.64", "O100": "H101 0.96, Si79 1.63"}, "bader_charges_e": {"Si79": 3.34, "O100": -1.44}, "gap_eV": {"r²SCAN+rVV10": 6.22, "HSE06-D3(BJ)": 7.34}, "band_edges_from_the_vacuum_eV": {"r²SCAN+rVV10": {"highest_filled": -8.15, "lowest_empty": -1.93}, "HSE06-D3(BJ)": {"highest_filled": -9.09, "lowest_empty": -1.75}}, "dipole_e_Å": -0.49}, {"state": "the first arriving gas", "is": "a molecule of HF", "lengths_Å": {"F102–H103": 0.92}, "stiff_vibrations_per_cm": [4095], "bonded_neighbours_Å": {"F102": "H103 0.92", "H103": "F102 0.92"}, "bader_charges_e": {"F102": -0.72, "H103": 0.72}, "homo_lumo_gap_eV": {"r²SCAN+rVV10": 9.73, "HSE06-D3(BJ)": 10.74}}, {"state": "the second arriving gas", "is": "a molecule of NH₃", "lengths_Å": {"N104–H105": 1.01}, "stiff_vibrations_per_cm": [1670, 1671, 3475, 3592, 3594], "bonded_neighbours_Å": {"N104": "H107 1.01, H105 1.01, H106 1.01", "H105": "N104 1.01"}, "bader_charges_e": {"N104": -1.05, "H105": 0.35}, "homo_lumo_gap_eV": {"r²SCAN+rVV10": 6.23, "HSE06-D3(BJ)": 6.76}}, {"state": "the adsorbed complex", "is": "a minimum off the path, the lowest that was found before the step's heavy atoms react, which may lie at another site", "energy_eV": -1.83, "lengths_Å": {"N104–H103": 1.19, "F102–H103": 1.24, "N104–H105": 1.02, "F102–H101": 1.59, "F102–H93": 1.7}, "bonded_neighbours_Å": {"H93": "O92 0.98", "H101": "O100 0.99", "F102": "H103 1.24", "H103": "N104 1.19, F102 1.24", "N104": "H105 1.02, H107 1.02, H106 1.02, H103 1.19", "H105": "N104 1.02"}, "bader_charges_e": {"H93": 0.66, "H101": 0.68, "F102": -0.79, "H103": 0.62, "N104": -1.1, "H105": 0.44, "sum over the atoms from the gas": 0.06}, "gap_eV": {"r²SCAN+rVV10": 5.99, "HSE06-D3(BJ)": 7.13}, "dipole_e_Å": -0.77}, {"state": "the path's start", "is": "a minimum", "energy_eV": -1.32, "lengths_Å": {"Si79–F102": 5.05, "N104–H103": 1.33, "O100–H105": 6.05, "F102–H103": 1.1, "N104–H105": 1.02, "Si79–O100": 1.61}}, {"state": "saddle 1", "is": "a saddle", "energy_eV": -0.94, "lengths_Å": {"Si79–F102": 2.21, "N104–H103": 1.32, "O100–H105": 4.47, "F102–H103": 1.11, "N104–H105": 1.02, "Si79–O100": 1.65}, "angles_deg": {"H103–F102–Si79": 131, "O100–Si79–F102": 77, "F102–H103–N104": 180, "H105–N104–H103": 108, "N104–H105–O100": 70, "Si79–O100–H105": 72}, "imaginary_wavenumber_per_cm": 146, "bonded_neighbours_Å": {"Si79": "O70 1.62, O80 1.64, O100 1.65, O68 1.70, F102 2.21", "O100": "H101 0.96, Si79 1.65", "F102": "H103 1.11, Si79 2.21", "H103": "F102 1.11, N104 1.32", "N104": "H107 1.01, H106 1.01, H105 1.02, H103 1.32", "H105": "N104 1.02"}, "bader_charges_e": {"Si79": 3.34, "O100": -1.42, "F102": -0.79, "H103": 0.65, "N104": -1.11, "H105": 0.46}, "gap_eV": {"r²SCAN+rVV10": 6.34, "HSE06-D3(BJ)": 7.44}, "dipole_e_Å": 0.04}, {"state": "intermediate 1", "is": "a minimum", "energy_eV": -1.29, "lengths_Å": {"Si79–F102": 1.74, "N104–H103": 1.06, "O100–H105": 4.78, "F102–H103": 1.59, "N104–H105": 1.03, "Si79–O100": 1.67}, "bonded_neighbours_Å": {"Si79": "O70 1.67, O80 1.67, O100 1.67, O68 1.79, F102 1.74", "O100": "H101 0.96, Si79 1.67", "F102": "Si79 1.74", "H103": "N104 1.06", "N104": "H106 1.01, H107 1.02, H105 1.03, H103 1.06", "H105": "N104 1.03"}, "bader_charges_e": {"Si79": 3.35, "O100": -1.4, "F102": -0.85, "H103": 0.56, "N104": -1.1, "H105": 0.52}, "gap_eV": {"r²SCAN+rVV10": 5.86, "HSE06-D3(BJ)": 6.95}, "dipole_e_Å": -0.39}, {"state": "intermediate 2", "is": "a minimum", "energy_eV": -1.17, "lengths_Å": {"Si79–F102": 1.64, "N104–H103": 1.02, "O100–H105": 1.58, "F102–H103": 2.43, "N104–H105": 1.07, "Si79–O100": 1.85}}, {"state": "saddle 2", "is": "a saddle", "energy_eV": -1.04, "lengths_Å": {"Si79–F102": 1.61, "N104–H103": 1.01, "O100–H105": 1.14, "F102–H103": 2.52, "N104–H105": 1.38, "Si79–O100": 2.06}, "angles_deg": {"H103–F102–Si79": 130, "O100–Si79–F102": 79, "F102–H103–N104": 102, "H105–N104–H103": 108, "N104–H105–O100": 171, "Si79–O100–H105": 114}, "imaginary_wavenumber_per_cm": 135, "stiff_vibrations_per_cm": [1477, 1627, 1671, 1737, 3429, 3528, 3590, 3834], "bonded_neighbours_Å": {"Si79": "F102 1.61, O70 1.62, O68 1.68, O80 1.70, O100 2.06", "O100": "H101 0.96, H105 1.14, Si79 2.06", "F102": "Si79 1.61", "H103": "N104 1.01", "N104": "H103 1.01, H106 1.02, H107 1.02", "H105": "O100 1.14"}, "bader_charges_e": {"Si79": 3.36, "O100": -1.29, "F102": -0.87, "H103": 0.41, "N104": -1.13, "H105": 0.61}, "gap_eV": {"r²SCAN+rVV10": 5.99, "HSE06-D3(BJ)": 7.09}, "dipole_e_Å": -0.34}, {"state": "the path's end", "is": "a minimum", "energy_eV": -1.21, "lengths_Å": {"Si79–F102": 1.58, "N104–H103": 1.01, "O100–H105": 1.02, "F102–H103": 3.11, "N104–H105": 1.65, "Si79–O100": 2.96}, "stiff_vibrations_per_cm": [1643, 1668, 1691, 2776, 3471, 3584, 3611, 3755], "bonded_neighbours_Å": {"Si79": "F102 1.58, O70 1.59, O80 1.64, O68 1.65", "O100": "H101 0.96, H105 1.02", "F102": "Si79 1.58", "H103": "N104 1.01", "N104": "H103 1.01, H106 1.01, H107 1.01", "H105": "O100 1.02"}, "bader_charges_e": {"Si79": 3.36, "O100": -1.26, "F102": -0.87, "H103": 0.38, "N104": -1.09, "H105": 0.63}, "gap_eV": {"r²SCAN+rVV10": 5.51, "HSE06-D3(BJ)": 6.52}, "dipole_e_Å": -0.43}, {"state": "the surface after the step", "is": "a minimum", "lengths_Å": {"Si79–F102": 1.59}, "bonded_neighbours_Å": {"Si79": "F102 1.59, O70 1.60, O80 1.63, O68 1.63", "F102": "Si79 1.59"}, "bader_charges_e": {"Si79": 3.35, "F102": -0.87}, "gap_eV": {"r²SCAN+rVV10": 6.24, "HSE06-D3(BJ)": 7.38}, "band_edges_from_the_vacuum_eV": {"r²SCAN+rVV10": {"highest_filled": -8.41, "lowest_empty": -2.17}, "HSE06-D3(BJ)": {"highest_filled": -9.35, "lowest_empty": -1.98}}, "dipole_e_Å": -0.7}, {"state": "the first leaving gas", "is": "a molecule of H₂O", "lengths_Å": {"O100–H105": 0.96}, "stiff_vibrations_per_cm": [1641, 3812, 3912], "bonded_neighbours_Å": {"O100": "H105 0.96, H101 0.96", "H105": "O100 0.96"}, "bader_charges_e": {"O100": -1.14, "H105": 0.57}, "homo_lumo_gap_eV": {"r²SCAN+rVV10": 7.22, "HSE06-D3(BJ)": 7.97}}, {"state": "the second leaving gas", "is": "a molecule of NH₃", "lengths_Å": {"N104–H103": 1.01}, "stiff_vibrations_per_cm": [1670, 1671, 3475, 3592, 3593], "bonded_neighbours_Å": {"H103": "N104 1.01", "N104": "H106 1.01, H103 1.01, H107 1.01"}, "bader_charges_e": {"H103": 0.35, "N104": -1.05}, "homo_lumo_gap_eV": {"r²SCAN+rVV10": 6.23, "HSE06-D3(BJ)": 6.76}}]}, "structures": {"about": "Positions in Å of the reacting groups and the atoms that hold them, with the vacuum along +z. The minima and saddles are r²SCAN+rVV10's. The slab is periodic in its plane, so two bonded atoms may be printed a cell apart.", "the path's start": "O68 11.71 6.18 13.36; O70 9.70 7.25 14.73; Si79 11.18 6.62 14.86; O80 12.20 7.78 15.42; O100 11.22 5.36 15.86; H101 10.37 4.97 16.10; F102 7.33 5.84 18.04; H103 6.37 6.33 17.83; N104 5.27 6.96 17.43; H105 5.56 7.37 16.54; H106 4.48 6.35 17.27; H107 4.98 7.71 18.05", "saddle 1": "O68 11.75 6.19 13.42; O70 9.73 7.19 14.64; Si79 11.21 6.60 14.98; O80 12.28 7.74 15.46; O100 11.18 5.08 15.64; H101 11.54 4.41 15.05; F102 10.57 6.96 17.07; H103 9.56 7.04 17.51; N104 8.35 7.13 18.03; H105 7.70 7.37 17.28; H106 8.07 6.24 18.42; H107 8.29 7.83 18.76", "saddle 2": "O68 11.77 6.09 13.44; O70 9.68 7.03 14.98; Si79 11.20 6.45 14.97; O80 12.04 7.90 15.26; O100 10.43 4.54 14.81; H101 10.81 4.08 14.06; F102 11.76 5.79 16.33; H103 10.86 3.86 17.68; N104 10.48 3.25 16.97; H105 10.54 3.92 15.76; H106 11.01 2.39 16.93; H107 9.52 3.02 17.19", "the path's end": "O68 11.75 6.12 13.50; O70 9.69 7.01 14.93; Si79 11.25 6.66 14.97; O80 12.09 8.02 15.34; O100 10.22 3.89 15.07; H101 10.51 3.20 14.47; F102 11.66 5.71 16.16; H103 10.63 3.72 18.31; N104 10.31 3.08 17.60; H105 10.41 3.58 16.02; H106 10.82 2.20 17.70; H107 9.33 2.88 17.75"}, "notes_on_the_results": {"doubts": ["The path's start lies 0.52 eV above the adsorbed complex. No path up to it was converged, so a higher saddle may lie there."]}, "run_times": ["search for the step's paths with the learned potential PET-MAD and D3(BJ) (107 atoms): 13,922 s on 16 vCPUs (AMD EPYC).", "starts for a second search with the learned potential PET-MAD and D3(BJ) (107 atoms): 329 s on 8 vCPUs (Intel Xeon).", "searches for saddles and their ends with a learned potential, and not DFT (107 atoms): 372 s on one shared H100.", "single points on a second search's paths with the learned potential PET-MAD and D3(BJ) (107 atoms): 346 s on 4 vCPUs (AMD EPYC).", "r²SCAN+rVV10 relaxation, with the learned potential PET-MAD choosing the steps, 8 runs (100 to 107 atoms): 38 to 323 s each on 16 vCPUs (AMD EPYC, AMD EPYC 9755, Intel Xeon, Intel Xeon 6975P-C).", "r²SCAN+rVV10 single point, with a search for lower electronic states, 14 runs (100 to 107 atoms): 55 to 152 s each on 16 vCPUs (AMD EPYC, Intel Xeon).", "r²SCAN+rVV10 relaxation of a molecule in the DFT code, with the learned potential PET-MAD choosing the steps, 5 runs (2 to 4 atoms): 11 to 57 s each on 8 vCPUs (AMD EPYC, Intel Xeon).", "r²SCAN+rVV10 single point of a molecule in the DFT code, with a search for lower electronic states, 5 runs (2 to 4 atoms): 17 to 51 s each on 8 vCPUs (AMD EPYC, Intel Xeon).", "r²SCAN+rVV10 search for saddles and their ends in the DFT code, with the learned potential PET-MAD choosing the steps (107 atoms): 2,504 s on 16 vCPUs (AMD EPYC 9755).", "rev-vdW-DF2 single point, with a search for lower electronic states, 3 runs (100 to 107 atoms): 27 to 45 s each on 16 vCPUs (AMD EPYC, Intel Xeon).", "RPBE single point, with a search for lower electronic states, 3 runs (100 to 107 atoms): 18 to 33 s each on 16 vCPUs (AMD EPYC, Intel Xeon).", "HSE06-D3(BJ) single point, with a search for lower electronic states (100 atoms): 21 s on one H100.", "ωB97M-V single point, with a search for lower electronic states (100 atoms): 25 s on one H100.", "rev-vdW-DF2 single point of a molecule in the DFT code, with a search for lower electronic states, 4 runs (2 to 4 atoms): 9 to 17 s each on 8 vCPUs (AMD EPYC, Intel Xeon).", "RPBE single point of a molecule in the DFT code, with a search for lower electronic states, 4 runs (2 to 4 atoms): 6 to 22 s each on 8 vCPUs (AMD EPYC, Intel Xeon).", "HSE06-D3(BJ) single point of a molecule in the DFT code, with a search for lower electronic states, 4 runs (2 to 4 atoms): 12 to 48 s each on 8 vCPUs (AMD EPYC, Intel Xeon).", "ωB97M-V single point of a molecule in the DFT code, with a search for lower electronic states, 4 runs (2 to 4 atoms): 30 to 126 s each on 8 vCPUs (AMD EPYC, Intel Xeon).", "HSE06-D3(BJ) single point, with a search for lower electronic states, 2 runs (101 to 107 atoms): 164 to 359 s each on 16 vCPUs (AMD EPYC, Intel Xeon).", "ωB97M-V single point, with a search for lower electronic states, 2 runs (101 to 107 atoms): 512 to 1,464 s each on 16 vCPUs (AMD EPYC, Intel Xeon).", "rev-vdW-DF2 single points on 5 structures in the DFT code, with a search for lower electronic states (107 atoms): 275 s on 16 vCPUs (Intel Xeon).", "RPBE single points on 5 structures in the DFT code, with a search for lower electronic states (107 atoms): 136 s on 16 vCPUs (AMD EPYC).", "HSE06-D3(BJ) single points on 5 structures in the DFT code, with a search for lower electronic states (107 atoms): 1,162 s on 16 vCPUs (AMD EPYC).", "ωB97M-V single points on 5 structures in the DFT code, with a search for lower electronic states (107 atoms): 2,715 s on 16 vCPUs (AMD EPYC).", "r²SCAN+rVV10 force constants by finite differences in the DFT code, 7 runs (100 to 107 atoms): 237 to 1,437 s each on 16 vCPUs (AMD EPYC, AMD EPYC 9755, Intel Xeon).", "r²SCAN+rVV10 force constants by finite differences in the DFT code, 4 runs (2 to 4 atoms): 25 to 154 s each on 8 vCPUs (AMD EPYC, Intel Xeon).", "search for adsorbed complexes with the learned potential PET-MAD and D3(BJ), 2 runs (107 atoms): 950 to 1,256 s each on 16 vCPUs (AMD EPYC, Intel Xeon).", "single points of a molecule or a capped cluster in HSE06-D3(BJ), ωB97M-V, r²SCAN+rVV10, in a triple-zeta basis, in the DFT code, 12 runs (2 to 15 atoms): 3 to 21 s each on 8 vCPUs (AMD EPYC, Intel Xeon).", "CCSD(T) of a molecule or a capped cluster in a triple-zeta basis, with MP2 in a quadruple-zeta one, in the DFT code, 7 runs (2 to 9 atoms): 3 to 65 s each on 8 vCPUs (AMD EPYC, Intel Xeon).", "CCSD(T) of a molecule or a capped cluster in a triple-zeta basis, with MP2 in a quadruple-zeta one, in the DFT code, 5 runs (15 atoms): 23 to 74 s each on 16 vCPUs (AMD EPYC, Intel Xeon)."]}